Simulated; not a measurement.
{"formula": "Ca2GaTaO6", "space_group": "C2/m", "property": "band gap", "method": {"name": "HSE06, without phonons or spin–orbit coupling, but for the values that name the coupling", "program": "dft"}, "notes": ["The change that spin–orbit coupling makes to the gap is from HSE06 made self-consistent with it.", "Coordinates of k are in the reciprocal axes of the conventional cell."], "values": {"band_gap_eV": 5.71, "gap_type": "direct", "valence_top_at": "zone-boundary point k = (1, 0, 0)", "conduction_bottom_at": "zone-boundary point k = (1, 0, 0)", "least_direct_gap_eV": 5.71, "band_gap_with_spin_orbit_eV": 5.69, "least_direct_gap_with_spin_orbit_eV": 5.69}, "structure": {"cell": {"a": 9.424, "b": 5.478, "c": 5.473, "beta": 125.26}, "sites": [["Ca", "4i", 0.251, 0, 0.7656], ["Ga", "2a", 0, 0, 0], ["Ta", "2d", 0, 0.5, 0.5], ["O", "4i", 0.2507, 0, 0.341], ["O", "8j", 0.049, 0.2492, 0.7993]], "relaxed_in": "r²SCAN", "starting_structure": "a calculated one, made by putting other elements into a structure from the Materials Project or the Crystallography Open Database and relaxing it with the learned potential PET-OMat"}, "ground_state": {"method": "r²SCAN", "program": "dft", "energy_above_hull_meV_per_atom": 15, "band_gap_eV": 4.62, "band_gap_with_spin_orbit_eV": 4.59, "magnetic_order": "none"}, "notes_on_the_results": {"notes": ["The remaining notes are on the crystal's structure and ground state.", "The crystal lies 15 meV per atom above another structure of this formula, one from our own calculations in space group P2_1/c."], "on_the_method": {"known_error": "In our tests on 35 oxides of early transition metals to which it gave over 4 eV, HSE06's gap was always wider than the measured one, mostly an edge of absorption, by 1.0 eV on average."}}, "run_times": {"this_property": ["HSE06 single point with band energies (10 atoms, 48 k-points, bands at 7 k-points): 12 s on 16 vCPUs (AMD EPYC).", "HSE06 single point with band energies (10 atoms, 3×3×3 k-mesh, bands at 1 k-point): 6 s on 16 vCPUs (AMD EPYC).", "HSE06+SOC single point with band energies (10 atoms, 3×3×3 k-mesh, bands at 1 k-point): 25 s on 16 vCPUs (AMD EPYC).", "Together these used 11 vCPU-minutes."]}}